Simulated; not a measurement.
{"title": "Selective deposition: MoOF₄ [tetrafluorooxomolybdenum] on a layer of the inhibitor AcOH [acetic acid] on bare TiN(100)", "layer": {"each_molecule_binds_by": "AcOH → C₂H₃O₂* + ½ H₂", "molecules_in_the_full_cell": 10, "molecules_per_nm2": 5.6, "note": "The layer is taken as given here, whether or not it would form and last at a process's temperature."}, "notation": "A star marks what is bound to the surface, and an inhibitor's group is written as its formula in square brackets.", "series": [{"series": "Selective deposition: MoOF₄ [tetrafluorooxomolybdenum] on a layer of AcOH [acetic acid] on each surface", "what_changes": "the surface"}, {"series": "Selective deposition: each precursor on a layer of AcOH [acetic acid] on bare TiN(100)", "what_changes": "the precursor"}, {"series": "Selective deposition: MoOF₄ [tetrafluorooxomolybdenum] on a layer of each inhibitor on bare TiN(100)", "what_changes": "the inhibitor"}], "method": {"slab": "The slab was cut from the bulk crystal, with 4 atomic layers. The lowest 2 are held at the bulk's places. Its pattern was then repeated in a wider cell. Learned potentials proposed the layer's packing. For this record DFT relaxed all but the 80 held atoms of the slab's 230 (Ti₈₀C₂₀H₃₀N₈₀O₂₀), in a periodic cell of 13.36 by 13.36 Å at 90° (1.78 nm²) that is 27.5 Å high. Those atoms and that height are the full layer's.", "dft": "Plane-wave PAW DFT, with a cutoff of 570 eV (around which the plane waves fade out), a 2×2 mesh of k-points shifted from Γ by 0.5 and 0.5 of a step, Gaussian smearing of 0.2 eV and a dipole correction. Each gas is one molecule in a box, at the same cutoff. Structures were converged on r²SCAN+rVV10's own forces, to 0.05 eV/Å, or at worst 0.1, unless a doubt says otherwise, by our optimiser, in which a learned potential only chooses the next point. Each energy is then a single point with a search for lower electronic states, magnetic ones included. The values in optB88-vdW and rev-vdW-DF2 are such single points on r²SCAN+rVV10's structures, and not those methods' own minima or saddles.", "search": "The structures were proposed by the potential PET-MAD (PET-MAD-S 1.6, learned from r²SCAN without spin), with D3(BJ) added. For binding, the whole precursor was dropped on the layer from up to 24 starts, and the lowest were briefly annealed with the layer. A reaction's own start counts as bound too, unless the potential's way in to it has a hump that would hinder it. A lower start behind such a hump is noted, or listed as a reaction if it binds by over 1.8 eV. Each search's energies count from the lowest, in DFT, of a few forms of the layer alone, among them any lower one that it had itself made. These reactions were searched, unless a note says otherwise: the sort that is fastest on the clean face and up to two others, at the roomiest places that the layer leaves, and the likeliest of a few sorts of attack on the inhibitor. For each, the precursor was lowered into the layer from up to 24 starts, held with its bonds half made, and annealed. The lowest structures were climbed to saddles, or scanned along those bonds. Where the top was low, the precursor was also drawn back out by stages, to look for a higher point on its way in. DFT then converged the best path's top and its products, but didn't follow the path between them. A saddle has a negative curvature in DFT along the reacting bonds, and may have soft unstable motions besides. Where none was reached, the top is a structure that springs held, without the springs' energy, which can lie above or below the true saddle. Where the way in has a top too, the values are for the one whose free energy at 500 K is estimated to be higher, and each rate takes whichever is higher by its own method and temperature. A second learned potential also annealed some of the best structures, and its structure is used where DFT found that clearly lower. A lower pose or path, or another reaction altogether, may exist.", "states": "All of these are r²SCAN+rVV10's, unless a key names another method. An atom's number is its place in the cell, and a bonded neighbour is any atom within about 1.3 times the sum of the covalent radii, which at a saddle can be a mere contact. Energies count from the surface before the step, with any arriving gas far away. Atoms' moments are Hirshfeld's. The dipole is the whole cell's, and is positive where its positive end is on top. The room above a site is the mean distance to the inhibitors' nearest heavy atom from points 1.5, 3 and 4.5 Å above it, each counted up to 6 Å. Positions are those of the precursor and the atoms that hold it, with the vacuum along +z.", "rates": "Rates are by transition-state theory, from each named method's energies on r²SCAN+rVV10's structures, with a value for each temperature. The spread is the range of the methods' logarithms. rev-vdW-DF2 and optB88-vdW are close kin, so their agreement shows little. Gases are ideal, with their translation, rigid rotation, symmetry number and spin. Vibrations from the clean face are r²SCAN+rVV10's harmonic ones for the same sort of state without the inhibitor, so they leave out any entropy that crowding takes. Estimated vibrations come from a rule of ours, which turns a gas's rigid motions into soft vibrations and is fitted to calculated ones, so their prefactors are only typical ones. On 919 calculated states, most of them outside that fit, it misses the free energy's thermal part by 12% on average (about 13-fold in a rate at 280 °C), and by far more with bulky ligands, so it's shifted to match a like calculated state where there is one. Every site is taken to cover 0.2 nm², to match the calculated one, to ignore its neighbours and to trap each molecule that strikes it while it's empty. Desorption follows from that by detailed balance. “At once” marks a constant over kT/h, about 10¹³ s⁻¹, where this theory fails and no spread is given. A reaction's rate is how fast an unreacted site is converted for good, if that were its only reaction. A product can fall back until its by-product leaves, or until a further step uses it up, which is assumed to take a second. Only the time that a site spends unreacted is counted, so a rate can exceed that step's. The rate includes the wait for a molecule, so it can't exceed the collisions, and methods that all reach that limit may still differ on the barrier. Tunnelling, other conformers and a weakly bound molecule's free gliding are left out, so the spread isn't the whole error. These are single steps on an ideal face, and not rates of growth."}, "known_errors": ["This method's transition states missed our check against measurements: r²SCAN+rVV10 put 18 of 19, mostly of small molecules on silicon and metals, lower against the gas than experiments do, and was off by 0.38 eV on average (76% of their mean size, or 3.7 decades in a rate at 250 °C), and rev-vdW-DF2 by 0.30 eV (59%). A second check judged r²SCAN+rVV10's mean errors by pass marks that we fixed beforehand. Its measurements are mostly of small molecules, and its desorptions mostly of weakly bound ones, near 200 K. The 55 free-energy barriers to desorption from metals were 22% off, mostly too high, which passes, but is no better than guessing one value for all (rev-vdW-DF2 was 30% off, mostly too low, and misses). Without Au and Ag r²SCAN+rVV10's error is 32%, which would miss. The 31 on bare oxides and graphite were 18% off, which passes (rev-vdW-DF2 was 29% off, and misses). The 20 prefactors of desorption were 1.5 decades off, mostly too high, which only just passes, but is no better than guessing one value for all. The 16 free-energy barriers to a first reaction on metals were 26% off, mostly too low, which misses (rev-vdW-DF2 was 26% off, mostly too low, and misses). The 14 free-energy barriers to a layer's decomposition on metals were 51% off, mostly too high, which misses, and is no better than guessing one value for all (rev-vdW-DF2 was 50% off, and misses). The worst was four times too high, in a perfect layer that left its fragments no free site, and 3 more layers gave no value. The 10 chances that a precursor reacts at a collision were 4.2 decades off, too high in 8, which misses, and is no better than guessing one value for all (rev-vdW-DF2 was 4.0 decades off, too high in 8, and misses). About half of those references are our estimates from the dose that saturates a face, whereas the calculation is for its best site. The 12 chances that H₂ or CH₄ reacts at a collision with a metal were 1.6 decades off, too high in 12, which passes (rev-vdW-DF2 was 1.0 decades off, too high in 10, and passes). The 43 full layers' densities were 27% off, which misses. On metals the outcome was right for 42 of 43 molecules that react on heating, and 18 of 27 that leave whole, which misses. Another 5 of its slowest cases hadn't ended. No rate was checked for a precursor of Mo, Ru or Hf, on a native oxide, or for any precursor on a layer.", "The layer is one packing in a small periodic cell, on an ideal slab, and a missing molecule repeats in every cell. A real layer has a range of gaps, and boundaries and dirt, and can spread aside to make room. A co-reactant can also change it, as by hydrolysing a silane's remaining ligands. So these numbers don't say whether a real film grows. No barrier in a layer has been checked against a measurement.", "Forty cases on layers were searched again, from another seed and with twice the effort. In r²SCAN+rVV10, 76 bound states moved by 0.06 eV on average (5% of the binding), and three were lower by 0.2 to 0.9 eV. 126 reactions' tops moved by 0.15 eV (13% of their mean distance from the gas's level): 12 were lower by 0.2 to 1.3 eV, and 14 higher by 0.2 to 1.0. So the fastest rate at 250 °C moved over a hundredfold on 17 of 75 faces. Both searches share their potentials and their rules for sites, and can miss the same path.", "Outside the rates, energies are electronic ones, extrapolated to no smearing, with no zero-point, thermal or entropy terms and no spin–orbit coupling. They hold for this slab and coverage, and the slab's size wasn't varied for this case.", "These are calculated steps on ideal slabs, and no forecast of whether or where a film grows, even where the methods agree. A rule that we built on such steps called 22 of 50 published cases of selective deposition rightly (44%), where always saying “no selectivity” gets 25."], "on_the_full_layer": {"the_layer_alone": {"room_above_the_roomiest_site_Å": 2.8, "work_function_eV": 2.81, "dipole_e_Å": -0.32}, "binding": {"doubts": ["Some of these results are doubtful; see the notes after them."], "value": {"quantity": "adsorption energy of the whole precursor, which is negative where it binds", "eV": {"r²SCAN+rVV10": -1.38, "optB88-vdW": -1.27, "rev-vdW-DF2": -1.07}, "agreement": "The slab's 3 methods with dispersion agree on the sign, and span 0.31 eV, or 22% of r²SCAN+rVV10's value."}, "held_by": "the charge that it has traded with the surface, with no bond or hydrogen bond, going by distances", "shortest_distances_Å": {"its F to an inhibitor's H": 2.29}, "height_of_its_Mo_above_the_undisturbed_layer's_highest_heavy_atom_Å": 2.4, "bader_charge_of_the_bound_molecule_e": -0.72, "notes": ["optB88-vdW's values are less sure, since the program warned of the bound precursor (density in vacuum).", "rev-vdW-DF2's values are less sure, since the program warned of the bound precursor (density in vacuum)."], "notes_on_the_results": {"doubts": ["The bound precursor is partly or wholly an ion, with no bond to the face or the layer. Such ions repel, so this binding holds only for about one to a cell, and doesn't show that they would fill the sites. No hybrid checked that transfer of charge, which semilocal functionals tend to overstate.", "The program warned of the electronic state or energy of the bound precursor (density in vacuum)."]}}, "reactions": [{"sort": "scission of its Mo–F bond", "equation": "MoOF₄ → MoOF₃* + F*"}, {"sort": "an attack at the O that anchors the inhibitor, with a ligand going to the face's Ti", "equation": "[C₂H₃O₂]* + MoOF₄ → F* + [C₂H₃O₂]MoOF₃*", "outcome": "DFT converged a saddle, which in the learned potential leads from the whole precursor to the products. On the way in between the inhibitors, the potential found no hump that lay above both its own top of the reaction and a level 1.1 eV under the gas.", "values": [{"quantity": "energy of the saddle, from the layer and the gas apart", "eV": {"r²SCAN+rVV10": -0.75, "optB88-vdW": -0.61, "rev-vdW-DF2": -0.32}, "agreement": "The slab's 3 methods with dispersion agree on the sign, and span 0.43 eV, or 57% of r²SCAN+rVV10's value."}, {"quantity": "barrier, from the bound precursor to the saddle", "eV": {"r²SCAN+rVV10": 0.63, "optB88-vdW": 0.66, "rev-vdW-DF2": 0.75}, "agreement": "The slab's 3 methods with dispersion span 0.12 eV, or 19% of r²SCAN+rVV10's value."}, {"quantity": "reaction energy with all the products on the surface, from the layer and the gas apart", "eV": {"r²SCAN+rVV10": -1.45, "optB88-vdW": -1.16, "rev-vdW-DF2": -0.86}, "agreement": "The slab's 3 methods with dispersion agree on the sign, and span 0.59 eV, or 41% of r²SCAN+rVV10's value."}], "states": [{"state": "the reaction's top", "energy_eV": -0.75, "lengths_Å": {"Mo231–O164": 2.86, "F233–Ti124": 4.12, "Mo231–F233": 1.89, "O164–Ti124": 2.72}, "height_of_its_Mo_above_the_undisturbed_layer's_highest_heavy_atom_Å": 0.8, "bonded_neighbours_Å": {"Ti124": "N104 2.07, N157 2.09, N156 2.10, N160 2.12, N159 2.13", "O164": "C162 1.25", "Mo231": "O232 1.67, F233 1.89, F234 1.90, F235 1.90, F236 1.91", "F233": "Mo231 1.89"}, "bader_charges_e": {"Ti124": 1.94, "O164": -1.25, "Mo231": 2.79, "F233": -0.65}, "moments_muB": {"cell": -0.69, "Ti124": 0.0, "O164": 0.0, "Mo231": -0.58, "F233": -0.04}, "work_function_eV": 4.07, "dipole_e_Å": -1.57}, {"state": "the products on the surface", "energy_eV": -1.45, "lengths_Å": {"Mo231–O164": 2.04, "F233–Ti124": 1.78, "Mo231–F233": 3.36, "O164–Ti124": 3.95}, "height_of_its_Mo_above_the_undisturbed_layer's_highest_heavy_atom_Å": 1.0, "bonded_neighbours_Å": {"Ti124": "F233 1.78, N159 2.12, N156 2.12, N160 2.12, N157 2.13, N104 2.28", "O164": "C162 1.26, Mo231 2.04", "Mo231": "O232 1.67, O164 2.04, F235 1.88, F236 1.91, F234 1.91", "F233": "Ti124 1.78"}, "bader_charges_e": {"Ti124": 2.09, "O164": -1.21, "Mo231": 2.65, "F233": -0.65}, "moments_muB": {"cell": 0.97, "Ti124": 0.0, "O164": 0.01, "Mo231": 0.82, "F233": 0.0}, "work_function_eV": 4.13, "dipole_e_Å": -1.63}], "positions_Å": {"the reaction's top": "N104 1.34 10.69 10.28; Ti124 1.34 10.73 12.35; N156 -0.66 11.36 12.27; N157 2.02 12.71 12.32; N159 0.65 8.72 12.32; N160 3.34 10.03 12.39; C162 0.59 12.58 15.19; O164 1.12 11.48 14.96; Mo231 1.95 9.98 17.25; O232 2.48 8.87 18.39; F233 3.24 9.78 15.89; F234 0.67 9.01 16.23; F235 0.41 10.77 18.06; F236 2.86 11.59 17.71"}}], "not_searched": ["The clean face's reaction MoOF₄ → MoF₄* + O* wasn't searched here."], "note_on_the_rates": "They have each molecule wait as the bound ion, whose coverage isn't known. For the gas meeting an empty site, which is an upper limit, the fastest has a log10 rate of -1.1 per site per second at 250 °C in r²SCAN+rVV10.", "rates": {"celsius": [250, 400, 550], "gas_pressure_Pa": 10, "log10_collisions_with_a_site_per_second": [4.2, 4.2, 4.1], "the_whole_molecule": {"vibrations": "estimated", "entropy_of_adsorption_J_per_mol_K_at_400_C_and_1_bar": -153, "desorption": {"log10_prefactor_per_second_at_400_C": 15.9, "arrhenius_activation_energy_eV_at_400_C": {"r²SCAN+rVV10": 1.23, "rev-vdW-DF2": 0.93, "optB88-vdW": 1.12}, "log10_rate_constant_per_second": {"r²SCAN+rVV10": [4.0, 6.7, 8.3], "rev-vdW-DF2": [6.9, 9.0, 10.2], "optB88-vdW": [5.1, 7.5, 9.0], "spread": [2.9, 2.3, 1.9]}}, "log10_share_of_sites_taken_if_it_did_not_react": {"r²SCAN+rVV10": [-0.2, -2.5, -4.2], "rev-vdW-DF2": [-2.7, -4.8, -6.1], "optB88-vdW": [-0.9, -3.3, -4.9], "spread": [2.5, 2.3, 1.9]}}, "reactions": [{"equation": "MoOF₄ → MoOF₃* + F*"}, {"equation": "[C₂H₃O₂]* + MoOF₄ → F* + [C₂H₃O₂]MoOF₃*, where the inhibitor's group is in square brackets", "note": "By r²SCAN+rVV10 at 250 °C its product mostly falls back, so its rate rests on the assumed further step, and would be higher if that is quicker.", "vibrations": "estimated", "over_its_transition_state_from_the_bound_molecule": {"log10_prefactor_per_second_at_400_C": 10.8, "arrhenius_activation_energy_eV_at_400_C": {"r²SCAN+rVV10": 0.61, "rev-vdW-DF2": 0.72, "optB88-vdW": 0.64}, "log10_rate_constant_per_second": {"r²SCAN+rVV10": [5.0, 6.2, 7.1], "rev-vdW-DF2": [3.8, 5.4, 6.3], "optB88-vdW": [4.6, 6.0, 6.9], "spread": [1.2, 0.8, 0.8]}}, "log10_reverse_rate_constant_per_second": {"r²SCAN+rVV10": [6.2, 7.7, 8.7], "rev-vdW-DF2": [7.8, 8.9, 9.6], "optB88-vdW": [7.6, 8.8, 9.5], "spread": [1.6, 1.2, 0.9]}, "log10_rate_of_first_reaching_its_product_per_site_per_second": {"r²SCAN+rVV10": [4.1, 3.6, 2.8], "rev-vdW-DF2": [1.1, 0.5, 0.2], "optB88-vdW": [3.6, 2.6, 2.0], "spread": [3.0, 3.1, 2.6]}, "log10_rate_per_site_per_second_if_it_were_the_only_reaction": {"r²SCAN+rVV10": [-1.5, -4.0, -5.8], "rev-vdW-DF2": [-6.7, -8.4, -9.4], "optB88-vdW": [-3.8, -6.1, -7.5], "spread": [5.2, 4.4, 3.6]}}]}}, "on_the_layer_with_one_molecule_missing": {"the_layer_alone": {"room_above_the_roomiest_site_Å": 3.3, "work_function_eV": 2.83, "dipole_e_Å": -0.34}, "binding": {"value": {"quantity": "adsorption energy of the whole precursor, which is negative where it binds", "eV": {"r²SCAN+rVV10": -3.46, "optB88-vdW": -3.13, "rev-vdW-DF2": -2.78}, "agreement": "The slab's 3 methods with dispersion agree on the sign, and span 0.68 eV, or 20% of r²SCAN+rVV10's value."}, "held_by": "bonding of its F to the face's Ti", "shortest_distances_Å": {"its F to the face's Ti": 2.08}, "height_of_its_Mo_above_the_undisturbed_layer's_highest_heavy_atom_Å": -0.6, "bader_charge_of_the_bound_molecule_e": -0.87}, "reactions": [{"sort": "scission of its Mo–F bond", "equation": "MoOF₄ → MoOF₃* + F*", "outcome": "DFT converged a saddle, which in the learned potential leads from the whole precursor to the products. On the way in between the inhibitors, the potential found no hump that lay above both its own top of the reaction and a level 1.1 eV under the gas.", "values": [{"quantity": "energy of the saddle, from the layer and the gas apart", "eV": {"r²SCAN+rVV10": -2.92, "optB88-vdW": -2.5, "rev-vdW-DF2": -2.1}, "agreement": "The slab's 3 methods with dispersion agree on the sign, and span 0.82 eV, or 28% of r²SCAN+rVV10's value."}, {"quantity": "barrier, from the bound precursor to the saddle", "eV": {"r²SCAN+rVV10": 0.54, "optB88-vdW": 0.63, "rev-vdW-DF2": 0.68}, "agreement": "The slab's 3 methods with dispersion span 0.14 eV, or 26% of r²SCAN+rVV10's value."}, {"quantity": "that top less the same reaction's on the clean face, each from its own reactants apart, in its own cell and at its own best site, which needn't be the same one", "eV": {"r²SCAN+rVV10": 1.13, "optB88-vdW": 1.05, "rev-vdW-DF2": 1.15}, "agreement": "The slab's 3 methods with dispersion agree on the sign, and span 0.10 eV, or 9% of r²SCAN+rVV10's value."}, {"quantity": "reaction energy with all the products on the surface, from the layer and the gas apart", "eV": {"r²SCAN+rVV10": -3.04, "optB88-vdW": -2.57, "rev-vdW-DF2": -2.16}, "agreement": "The slab's 3 methods with dispersion agree on the sign, and span 0.88 eV, or 29% of r²SCAN+rVV10's value."}], "states": [{"state": "the reaction's top", "energy_eV": -2.92, "lengths_Å": {"Mo224–F229": 2.73, "F229–Ti133": 1.85}, "height_of_its_Mo_above_the_undisturbed_layer's_highest_heavy_atom_Å": -0.8, "bonded_neighbours_Å": {"Ti133": "F229 1.85, N151 2.11, N150 2.12, N145 2.12, N146 2.14, N113 2.26", "Mo224": "O225 1.78, O219 2.43, F227 1.88, F228 1.89, F226 1.89", "F229": "Ti133 1.85"}, "bader_charges_e": {"Ti133": 2.07, "Mo224": 2.5, "F229": -0.7}, "moments_muB": {"cell": 1.92, "Ti133": 0.01, "Mo224": 1.35, "F229": 0.0}, "work_function_eV": 3.56, "dipole_e_Å": -1.07}, {"state": "the products on the surface", "energy_eV": -3.04, "lengths_Å": {"Mo224–F229": 3.56, "F229–Ti133": 1.79}, "height_of_its_Mo_above_the_undisturbed_layer's_highest_heavy_atom_Å": -0.7, "bonded_neighbours_Å": {"Ti133": "F229 1.79, N151 2.11, N145 2.13, N146 2.13, N150 2.13, N113 2.29", "Mo224": "O225 1.79, O219 2.31, F226 1.88, F227 1.89, F228 1.92", "F229": "Ti133 1.79"}, "bader_charges_e": {"Ti133": 2.09, "Mo224": 2.44, "F229": -0.65}, "moments_muB": {"cell": 2.03, "Ti133": 0.0, "Mo224": 1.46, "F229": 0.0}, "work_function_eV": 3.6, "dipole_e_Å": -1.11}], "positions_Å": {"the reaction's top": "N113 12.02 2.67 10.28; Ti127 9.34 1.33 12.40; Ti133 12.01 2.64 12.54; N145 10.02 3.35 12.32; N146 12.69 4.67 12.37; N150 11.37 0.64 12.29; N151 14.00 1.99 12.28; O219 10.84 -1.44 14.50; Mo224 10.32 0.59 15.72; O225 9.41 1.12 14.28; F226 12.05 0.41 16.47; F227 9.15 -0.50 16.70; F228 9.95 2.06 16.85; F229 11.89 2.37 14.37"}}], "not_searched": ["No further reaction was searched, since in the learned potential the precursor reacts freely with the face itself."], "note_on_the_rates": "The bound precursor hardly leaves at these temperatures, so its metal is taken up however slowly it then reacts.", "rates": {"celsius": [250, 400, 550], "gas_pressure_Pa": 10, "log10_collisions_with_a_site_per_second": [4.2, 4.2, 4.1], "the_whole_molecule": {"vibrations": "estimated", "entropy_of_adsorption_J_per_mol_K_at_400_C_and_1_bar": -200, "desorption": {"log10_prefactor_per_second_at_400_C": 18.4, "arrhenius_activation_energy_eV_at_400_C": {"r²SCAN+rVV10": 3.4, "rev-vdW-DF2": 2.71, "optB88-vdW": 3.07}, "log10_rate_constant_per_second": {"r²SCAN+rVV10": [-14.4, -7.1, -2.4], "rev-vdW-DF2": [-7.8, -1.9, 1.8], "optB88-vdW": [-11.2, -4.6, -0.4], "spread": [6.6, 5.2, 4.2]}}, "log10_share_of_sites_taken_if_it_did_not_react": {"r²SCAN+rVV10": [0.0, 0.0, 0.0], "rev-vdW-DF2": [0.0, 0.0, 0.0], "optB88-vdW": [0.0, 0.0, 0.0], "spread": [0.0, 0.0, 0.0]}}, "reactions": [{"equation": "MoOF₄ → MoOF₃* + F*", "note": "By r²SCAN+rVV10 at 250 °C its product mostly falls back, so its rate rests on the assumed further step, and would be higher if that is quicker.", "vibrations": "from the clean face and estimated", "over_its_transition_state_from_the_bound_molecule": {"log10_prefactor_per_second_at_400_C": 13.2, "arrhenius_activation_energy_eV_at_400_C": {"r²SCAN+rVV10": 0.6, "rev-vdW-DF2": 0.74, "optB88-vdW": 0.69}, "log10_rate_constant_per_second": {"r²SCAN+rVV10": [7.5, 8.7, 9.6], "rev-vdW-DF2": [6.2, 7.7, 8.8], "optB88-vdW": [6.6, 8.1, 9.0], "spread": [1.3, 1.0, 0.8]}}, "log10_reverse_rate_constant_per_second": {"r²SCAN+rVV10": [11.8, 12.0, 12.2], "rev-vdW-DF2": [12.3, 12.4, 12.5], "optB88-vdW": [12.3, 12.4, 12.5], "spread": [0.5, 0.4, 0.3]}, "log10_rate_of_first_reaching_its_product_per_site_per_second": {"r²SCAN+rVV10": [4.2, 4.2, 4.1], "rev-vdW-DF2": [4.2, 4.2, 4.1], "optB88-vdW": [4.2, 4.2, 4.1], "spread": [0.0, 0.0, 0.0]}, "log10_rate_per_site_per_second": {"r²SCAN+rVV10": [-4.3, -3.3, -2.6], "rev-vdW-DF2": [-6.1, -4.7, -3.8], "optB88-vdW": [-5.7, -4.3, -3.5], "spread": [1.8, 1.4, 1.2]}}]}}, "run_times": ["annealing of the layer with the learned potential PET-MAD and D3(BJ), 2 runs (223 to 230 atoms): 407 to 576 s each on 16 vCPUs (Intel Xeon).", "search for the precursor's poses on the layer with the learned potential PET-MAD and D3(BJ), 2 runs (229 to 236 atoms): 858 to 1,417 s each on 16 vCPUs (Intel Xeon).", "search for the precursor's reaction in the layer with the learned potential PET-MAD and D3(BJ), 3 runs (229 to 236 atoms): 3,731 to 5,409 s each on 16 vCPUs (AMD EPYC).", "r²SCAN+rVV10 relaxation of a molecule in the DFT code, with the learned potential PET-MAD choosing the steps (6 atoms): 30 s on 8 vCPUs (AMD EPYC).", "r²SCAN+rVV10 single point of a molecule in the DFT code, with a search for lower electronic states (6 atoms): 47 s on 8 vCPUs (AMD EPYC).", "r²SCAN+rVV10 relaxation, with the learned potential PET-MAD choosing the steps, 10 runs (223 to 236 atoms): 119 to 2,333 s each on 16 vCPUs (AMD EPYC, Intel Xeon).", "anneals by molecular dynamics, and relaxations with a learned potential, and not DFT, 8 runs (229 to 236 atoms): 136 to 218 s each on one shared H100.", "a run of the DFT code that needed more memory, 6 runs (230 to 236 atoms): 629 to 2,348 s each on 16 vCPUs (AMD EPYC, Intel Xeon).", "r²SCAN+rVV10 single point, with a search for lower electronic states, 14 runs (229 to 236 atoms): 425 to 2,947 s each on 32 vCPUs (AMD EPYC, Intel Xeon).", "r²SCAN+rVV10 relaxation, with the learned potential PET-MAD choosing the steps, 5 runs (229 to 236 atoms): 598 to 1,616 s each on 32 vCPUs (AMD EPYC, Intel Xeon).", "r²SCAN+rVV10 search for a saddle in the DFT code, with the learned potential PET-MAD choosing the steps, 4 runs (229 to 236 atoms): 616 to 2,499 s each on 16 vCPUs (AMD EPYC, Intel Xeon).", "r²SCAN+rVV10 search for a saddle in the DFT code, with the learned potential PET-MAD choosing the steps, 3 runs (229 to 236 atoms): 1,176 to 3,732 s each on 32 vCPUs (AMD EPYC, Intel Xeon).", "rev-vdW-DF2 single point, with a search for lower electronic states, 2 runs (223 to 230 atoms): 950 to 1,120 s each on 16 vCPUs (Intel Xeon).", "optB88-vdW single point, with a search for lower electronic states, 2 runs (223 to 230 atoms): 640 to 3,914 s each on 16 vCPUs (AMD EPYC, Intel Xeon).", "rev-vdW-DF2 single point of a molecule in the DFT code, with a search for lower electronic states (6 atoms): 29 s on 8 vCPUs (AMD EPYC).", "optB88-vdW single point of a molecule in the DFT code, with a search for lower electronic states (6 atoms): 25 s on 8 vCPUs (AMD EPYC).", "rev-vdW-DF2 single point, with a search for lower electronic states, 8 runs (229 to 236 atoms): 275 to 1,218 s each on 32 vCPUs (AMD EPYC, Intel Xeon).", "optB88-vdW single point, with a search for lower electronic states, 8 runs (229 to 236 atoms): 345 to 888 s each on 32 vCPUs (AMD EPYC, Intel Xeon).", "r²SCAN+rVV10 single point, with a search for lower electronic states, 4 runs (223 to 229 atoms): 2,349 to 4,946 s each on 16 vCPUs (Intel Xeon)."]}